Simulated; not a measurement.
{"formula": "CePH", "space_group": "P6_3/mmc", "property": "relaxed structure and formation energy", "method": {"name": "r²SCAN", "program": "dft", "known_error": "On compounds other than oxides and halides in our tests, it missed measured formation enthalpies by 0.06 eV per atom and volumes by 1.6% on average. Its competing phases and elements may have used any of our builds. Put on one zero, their energies agreed within 0.13 meV per atom in nine of ten, but about one magnetic run in fifty ended in another state."}, "notes": ["A learned potential took the relaxation's first steps, and DFT finished it. No distortion of lower symmetry was looked for, except any that an order of spins or orbitals brings, so the crystal may be unstable against one.", "The hull is built from a list of measured and predicted phases of these elements, in the same method. Most of those were relaxed by a learned potential and then loosely by DFT, which in a few left the potential's cell as it was.", "The formation energy leaves out zero-point energy, which matters with so much hydrogen.", "The formation energy is relative to fcc Ce, black P (measured enthalpies usually start from red P or else from white P, which lies higher) and H₂ molecules.", "Our list of phases has no other structure of this formula, so none was compared.", "r²SCAN leaves the 4f electron of trivalent Ce at the Fermi level, which can make an insulator a metal. A partly filled 4f shell has several states in r²SCAN, and a calculation can end in one that is up to 0.1 eV per atom above the lowest."], "caution": "Some of these results are doubtful; see the notes after them.", "structure": {"cell": {"a": 3.935, "c": 7.253}, "sites": [["Ce", "2c", "1/3", "2/3", 0.25], ["P", "2a", 0, 0, 0], ["H", "2d", "1/3", "2/3", 0.75]], "relaxed_in": "r²SCAN", "before_relaxation": {"source": "a calculated one, made by putting other elements into a structure from the Materials Project or the Crystallography Open Database and relaxing it with the learned potential PET-OMat", "space_group": "P6_3/mmc", "cell": {"a": 3.962, "c": 7.134}, "sites": [["Ce", "2c", "1/3", "2/3", 0.25], ["P", "2a", 0, 0, 0], ["H", "2d", "1/3", "2/3", 0.75]]}}, "values": {"formation_energy_eV_per_atom": -1.125, "energy_above_hull_meV_per_atom": 53, "cohesive_energy_eV_per_atom": 4.36, "band_gap_eV": 0.65, "gap_is_direct": true, "least_direct_gap_eV": 0.65, "density_g_per_cm3": 5.88, "volume_Å3_per_atom": 16.21, "magnetic_order": "none", "dimensions_of_bonding": 3, "is_polar": false, "nearest_neighbours_Å": {"Ce–H": 2.27, "Ce–P": 2.91}, "neighbours": {"Ce": "3 H at 2.27 Å and 6 P at 2.91 Å", "P": "6 Ce at 2.91 Å", "H": "3 Ce at 2.27 Å"}, "shortest_distances_of_other_pairs_Å": {"Ce–Ce": 3.93}, "lowest_mixture_of_other_formulas": [{"formula": "CeP", "space_group": "Fm-3m", "share_of_atoms": 0.667, "formation_energy_eV_per_atom": -1.767, "structure_is_from": "the Materials Project"}, {"formula": "H2", "share_of_atoms": 0.333}], "energy_above_that_mixture_meV_per_atom": 53}, "notes_on_the_results": {"notes": ["With a gap as narrow as this crystal's, r²SCAN can put the wrong valley lowest, as it does in Ge.", "Through its 6 P and 3 H, Ce shares faces with 6 Ce, edges with 6 Ce, and corners with 6 Ce.", "The relaxed crystal is itself among the listed phases, one from Alexandria.", "No moments survive from a start with parallel spins.", "The band gap is direct, at Γ.", "At its size, the gap in r²SCAN is typically 20 to 40% too narrow, by our tests, and can be under half the real one.", "Its Ce comes out tetravalent, with no moment, which is doubtful in a compound without N, O, F or Cl: in our tests Ce was trivalent in all 30 such compounds that had a gap and a measured structure, though most of their formulas ask for that. So the real crystal, if it exists, may have moments on Ce, and then a narrower gap or none, whatever the method's usual error."]}, "run_times": {"relaxation_and_ground_state": ["r²SCAN single point, 3 runs (6 atoms): from 4 s (600 k-points) to 9 s (144 k-points, spin-polarised) on 4 vCPUs, summing to 21 s.", "r²SCAN relaxation (6 atoms, 256 k-points, 4 steps): 5 s on 4 vCPUs (AMD EPYC).", "r²SCAN single point with band energies, 2 runs (6 atoms, 320 k-points): 7 s (bands at 3 k-points) and 10 s (bands at 128 k-points) on 4 vCPUs (Intel Xeon).", "Together these used 2.9 vCPU-minutes."]}}